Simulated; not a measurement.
{"formula": "ZrNbAu2Ge4", "space_group": "P4mm", "property": "plasma frequency and Fermi velocity", "method": {"name": "r²SCAN", "program": "The DFT code and BoltzTraP2 26.3.1", "known_error": "In our tests on 28 metals, its plasma frequencies missed the measured ones by 13% in the median and were mostly too high, most of all in the magnets Fe and FeSn, at 1.7 and 2.6 times the measured."}, "notes": ["BoltzTraP2 interpolated the bands from 360 irreducible k-points. The sums over the Fermi surface are at 300 K, without spin–orbit coupling. The plasma frequency is Drude's, unscreened. All electrons are taken to have one mean free path λ, which isn't calculated. Correlations that make electrons heavier are left out."], "values": {"plasma_frequency_eV": 3.03, "rms_fermi_velocity_1e5_m_per_s": 4.94, "resistivity_times_mean_free_path_1e-16_ohm_m2": 28.1, "lowest_plasma_frequency_eV": 2.21, "highest_plasma_frequency_eV": 3.37, "resistivity_times_mean_free_path_along_best_axis_1e-16_ohm_m2": 23.0, "resistivity_times_mean_free_path_along_worst_axis_1e-16_ohm_m2": 50.6}, "structure": {"cell": {"a": 3.827, "c": 9.604}, "sites": [["Zr", "1a", 0, 0, 0], ["Nb", "1b", 0.5, 0.5, 0.4372], ["Au", "2c", 0.5, 0, 0.7175], ["Ge", "1a", 0, 0, 0.5114], ["Ge", "1b", 0.5, 0.5, 0.9256], ["Ge", "2c", 0.5, 0, 0.2264]], "relaxed_in": "r²SCAN", "starting_structure": "a calculated one from the Open Quantum Materials Database"}, "ground_state": {"method": "r²SCAN", "program": "dft", "energy_above_hull_meV_per_atom": 109, "magnetic_order": "none"}, "notes_on_the_results": {"notes": ["The plasma frequency is 3.37 eV in the ab plane and 2.21 along c, with a root mean square of 3.03. On their own k-mesh, these sums have 0.25 states per eV and atom at the Fermi level.", "The resistivity times λ is 23.0 × 10⁻¹⁶ Ω m² in the ab plane and 50.6 along c, with a harmonic mean of 28.1."]}, "run_times": {"this_property": ["r²SCAN single point with band energies, 2 runs (8 atoms, 300 k-points): 38 s (bands at 72 k-points) and 57 s (bands at 147 k-points) on 4 vCPUs (Intel Xeon).", "r²SCAN single point with band energies, 3 runs (8 atoms, 300 k-points): from 12 s (bands at 360 k-points) to 15 s (bands at 320 k-points) on 16 vCPUs (AMD EPYC), summing to 40 s.", "BoltzTraP2, band interpolation and Boltzmann transport, 3 runs (8 atoms, 4 bands): from 3 s (72 irreducible k-points) to 4 s (360 irreducible k-points) on 4 vCPUs (Intel Xeon), summing to 10 s.", "Together these used 18 vCPU-minutes."]}}